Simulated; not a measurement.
{"reaction": "BF3(C2H4) → BF3 + C2H4", "what": "Loss of C2H4 from (ethylene)trifluoroboron as a neutral molecule, in the gas", "ligands": {"C2H4": "ethylene"}, "about": "Each species is calculated as one uncharged molecule in vacuum, in its lowest form found, whatever its form in a real solid, liquid or vapour. Molecules are chosen to fill series, and some have never been made.", "series": ["Loss of C2H4 from MF3(C2H4) as a neutral molecule, in the gas", "Loss of L from BF3L as a neutral molecule, in the gas", "Loss of C2H4 from B(C2H4)Z3 as a neutral molecule, in the gas"], "method": {"program": "The DFT code, in Gaussian basis sets, with all electrons and scalar relativity (X2C).", "structures": "Shapes, conformers and spins were searched with the learned potential OrbMol-v2. The lowest few of each spin were then relaxed in PBE0-D3(BJ), which also gave the harmonic vibrations. That used x2c-TZVPPall on C and H, and the energies' basis on other atoms.", "energies": "Single points on those structures, each with a search for lower electronic states, in x2c-TZVPPall (quadruple zeta from K on) with added diffuse functions, and with no counterpoise correction. Open shells are unrestricted, and so is a singlet where that lowers it. Each species has the spin that is lowest in ωB97M-V, which is the main method. ωB97M(2) is a double hybrid.", "CCSD(T)": "On restricted Hartree–Fock orbitals, in x2c-TZVPPall, plus MP2's change on going to x2c-QZVPPall with added diffuse functions. Hf to Hg instead have cc-pwCVTZ-PP and cc-pwCVQZ-PP, with core potentials. The valence is correlated, with any shells just under it, and the rest is frozen. It isn't extrapolated to a complete basis.", "thermal_terms": "An ideal gas at 1 bar, of rigid rotors with PBE0-D3(BJ)'s unscaled harmonic vibrations. The entropy of modes under about 100 cm⁻¹ is damped by Grimme's formula. Only one conformer counts, so entropies and free energies of floppy molecules are rough. All the methods share these terms, and the spin–orbit shift.", "charges_and_bond_orders": "Intrinsic charges and spin populations come from the DFT code's own form of intrinsic atomic orbitals, and bond orders are Wiberg–Mayer indices in similar orbitals.", "spin_orbit_coupling": "Only degenerate radicals' first-order lowering is counted, from their PBE0 orbitals, or for a free atom from the DFT code's built-in PBE atom."}, "check_against_measurements": "On 25 measured binding enthalpies of neutral ligands (mostly CO on transition metals, and amines and ethers on group 13), ωB97M-V is off by a mean of 13 kJ/mol (12%), and misses the marks that were set beforehand. Its changes between like molecules are 52% off, and 23 of the 27 clear ones have the right sign. The other methods' mean errors are PBE0-D3(BJ) 14% (a miss), r²SCAN-D4 17% (a miss), ωB97M(2) 27% (a miss), CCSD(T) 9.9% on 18. CCSD(T)'s leaves out 2 cases with a free Cu atom or opposed spins, withheld by a rule made after this check showed that such values can be far off.", "check_of_the_search": "Of 139 random reactions that were searched again, with 2.5 times the effort and other random starts, 0 of 263 species and 2 of 32 saddles came out over 4 kJ/mol lower. The largest fall in a barrier was 41 kJ/mol (13%). The reaction enthalpies moved by a mean of 0.1 kJ/mol (0.04%). That leaves out 1 whose repeat hadn't ended.", "products_less_reactants": {"enthalpy_at_298_K_kJ_per_mol": {"ωB97M-V": 11.1, "PBE0-D3(BJ)": 10.0, "r²SCAN-D4": 12.5, "ωB97M(2)": 9.5, "CCSD(T)": 9.1}, "agreement": "The 5 values agree on its sign. They span 3 kJ/mol, or 31% of ωB97M-V's.", "its_parts_kJ_per_mol": {"ωB97M-V electronic energy": 16.1, "spin–orbit shift": 0.0, "PBE0-D3(BJ) zero-point energy": -3.0, "heating to 298 K": -2.0}, "PBE0-D3(BJ)_entropy_at_298_K_J_per_mol_K": 100, "ωB97M-V_Gibbs_energy_at_1_bar_kJ_per_mol": {"298 K": -19, "500 K": -41, "700 K": -64}, "D3(BJ)_dispersion's_part_of_PBE0's_value_kJ_per_mol": 5.7}, "the_broken_bond_in_PBE0-D3(BJ)": {"ligand": "C2H4", "binds": "not bonded to the centre", "distances_Å": {"B–C": [3.02, 3.02]}, "sum_of_those_bonds'_orders": 0.05, "ligand's_intrinsic_charge_e": 0.03, "ligand's_Bader_charge_e": 0.03, "electronic_energy_to_part_the_unrelaxed_fragments_kJ_per_mol": 17, "their_relaxation_afterwards_kJ_per_mol": {"the rest": -2, "the ligand": 0}}, "ceilings_on_the_rate": {"method": "A rough ceiling, as no path was searched: the equilibrium constant, times the rate at which the two products would rejoin if every collision of hard spheres 5 Å across did so, and at most kT/h. A barrier to rejoining, a change of spin or the need to line up makes the real rate lower, perhaps by powers of ten. It's the forward rate alone, in the high-pressure limit, so a small molecule at a reactor's pressure can be far slower, and a surface far faster. The rates aren't checked against measurements, and an error of 10 kJ/mol changes one 8-fold at 300 °C. The methods share their entropies, whose error can be tenfold too, and isn't in the spread.", "200 °C": "In every method it's at the cap that kT/h sets, 10^13.0 per s, so the energies don't limit it.", "300 °C": "In every method it's at the cap that kT/h sets, 10^13.1 per s, so the energies don't limit it.", "400 °C": "In every method it's at the cap that kT/h sets, 10^13.1 per s, so the energies don't limit it."}, "species": [{"species": "BF3(C2H4)", "name": "(ethylene)trifluoroboron", "formula": "C2H4BF3", "spin": "singlet", "starts_relaxed": {"by the learned potential": 48, "by DFT, until clearly higher": 1}, "in_PBE0-D3(BJ)": {"bonds_to_the_centre": [{"ligand": "F", "count": 3, "distances_Å": {"B–F": 1.314}, "bond_order": 0.97, "relaxed_force_constant_N_per_m": 699, "ligand's_intrinsic_charge_e": -0.36}, {"ligand": "C2H4", "count": 1, "binds": "not bonded to the centre", "distances_Å": {"B–C": [3.02, 3.02]}, "sum_of_those_bonds'_orders": 0.05, "ligand's_intrinsic_charge_e": 0.03}], "angles_degrees": {"F–B–F": [120]}, "centre's_charge_e": {"intrinsic": 1.04, "Bader": 2.48}, "dipole_moment_D": 0.76, "highest_filled_level_eV": -8.39, "orbital_gap_eV": 8.02, "zero_point_energy_kJ_per_mol": 170.0, "entropy_at_298_K_J_per_mol_K": 374, "strongest_harmonic_infrared_bands_[cm⁻¹,km/mol]": [[471, 17], [637, 228], [999, 104], [1465, 723], [3254, 8]], "atoms_Å": "B 0.000 0.000 0.000; F 0.952 -0.406 -0.810; F -0.602 1.147 -0.219; F -0.437 -0.798 0.948; C 2.301 1.473 1.288; C 1.494 1.239 2.314; H 2.166 2.335 0.645; H 3.128 0.814 1.054; H 1.630 0.379 2.959; H 0.669 1.901 2.550"}}, {"species": "BF3", "name": "boron trifluoride", "formula": "BF3", "spin": "singlet", "starts_relaxed": {"by the learned potential": 16, "by DFT, until clearly higher": 3}, "in_PBE0-D3(BJ)": {"bonds_to_the_centre": [{"ligand": "F", "count": 3, "distances_Å": {"B–F": 1.311}, "bond_order": 0.97, "relaxed_force_constant_N_per_m": 722, "ligand's_intrinsic_charge_e": -0.36}], "angles_degrees": {"F–B–F": [120]}, "centre's_charge_e": {"intrinsic": 1.07, "Bader": 2.48}, "dipole_moment_D": 0.0, "highest_filled_level_eV": -12.24, "orbital_gap_eV": 11.96, "zero_point_energy_kJ_per_mol": 32.9, "entropy_at_298_K_J_per_mol_K": 255, "strongest_harmonic_infrared_bands_[cm⁻¹,km/mol]": [[474, 25], [690, 97], [1481, 890]], "atoms_Å": "B 0.000 0.000 0.000; F -0.401 -1.175 -0.421; F -0.479 1.091 -0.547; F 0.880 0.084 0.968"}}, {"species": "C2H4", "name": "ethylene", "formula": "C2H4", "smiles": "C=C", "spin": "singlet"}], "notes_on_the_results": {"remarks": ["In the lowest form found, C2H4 is only loosely held, over 1.3 times the sum of the covalent radii from the centre."]}, "run_times": ["search over shapes, conformers and spins, with the learned potential OrbMol-v2, 3 runs (4 to 10 atoms): 10 to 45 s each on 4 vCPUs (AMD EPYC).", "PBE0-D3(BJ) relaxations and vibrations, in the DFT code, 3 runs (4 to 10 atoms): 10 to 101 s each on 4 vCPUs (AMD EPYC).", "single points in four functionals, with PBE0's charges and bond orders, in the DFT code, 3 runs (4 to 10 atoms): 11 to 56 s each on 4 vCPUs (AMD EPYC).", "CCSD(T) in a triple-zeta basis, and MP2 in a quadruple-zeta one, in the DFT code (10 atoms): 55 s on 8 vCPUs (AMD EPYC).", "CCSD(T) in a triple-zeta basis, and MP2 in a quadruple-zeta one, in the DFT code, 2 runs (4 to 6 atoms): 5 to 6 s each on 4 vCPUs (AMD EPYC).", "PBE0-D3(BJ) single points of the two unrelaxed fragments, in the DFT code (4 atoms): 5 s on 4 vCPUs (AMD EPYC)."]}